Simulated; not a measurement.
{"formula": "ScF3", "space_group": "Pm-3m", "property": "band gap under pressure", "method": {"name": "r²SCAN, from cells of slightly less and more volume with the shape and atoms relaxed, at 0 K", "program": "dft", "known_error": "In our tests of r²SCAN on nine mostly stiff crystals without moments, the gap's dE/d ln V was on average 1.0 eV from the measured one and its dE/dP 7 meV per GPa, though a soft crystal's error per GPa can be many times that."}, "notes": ["The remaining notes are on the crystal's structure and ground state.", "The gap of a halide in r²SCAN is typically 25 to 35% too narrow, by our tests."], "values": {"gap_slope_with_pressure_meV_per_GPa": 57.1, "gap_slope_with_log_volume_eV": -5.63, "least_direct_gap_slope_with_log_volume_eV": -5.83, "hydrostatic_bulk_modulus_GPa": 98.5}, "measured": ["The measured bulk modulus is 61 ± 3 GPa, at about 298 K, by high-pressure x-ray diffraction, on a powder (Baxter, thesis, 2020).", "A bulk modulus that is fitted to volumes under pressure depends on how fast the fit lets it rise with pressure, and can be off by several per cent. At room temperature it also tends to lie below its value at 0 K.", "Measured: bulk modulus 60 GPa (powder, high-pressure diffraction in silicone oil)."], "structure": {"cell": {"a": 4.03}, "sites": [["Sc", "1a", 0, 0, 0], ["F", "3d", 0.5, 0, 0]], "relaxed_in": "r²SCAN", "starting_structure": "a calculated one from the Materials Project"}, "ground_state": {"method": "r²SCAN", "program": "dft", "energy_above_hull_meV_per_atom": 0, "band_gap_eV": 6.98, "magnetic_order": "none"}, "notes_on_the_results": {"notes": ["With 2% less and more volume (steps of 0.02 in ln V), and the shape and atoms relaxed, the pressure changes by +2.06 and −1.88 GPa, which is a bulk modulus of 98.5 GPa.", "The r²SCAN gap changes by +112 meV when squeezed and by −113 meV when stretched, so dE/d ln V is −5.63 eV and dE/dP is 57.1 meV per GPa.", "The least direct gap changes by +116 meV when squeezed and by −118 meV when stretched, so its dE/d ln V is −5.83 eV and its dE/dP is 59.2 meV per GPa.", "The remaining notes are on the crystal's structure and ground state.", "The crystal's relaxation began in space group R32 with 4 atoms in the primitive cell, and ended within 0.03 Å of the higher symmetry of space group Pm-3m."]}, "run_times": {"this_property": ["r²SCAN relaxation in a fixed cell, 3 runs (4 atoms, 9×9×9 k-mesh, 1 step): 5 s each on 4 vCPUs (AMD EPYC), summing to 15 s.", "r²SCAN single point with band energies, 3 runs (4 atoms, 128 k-points): from 5 s to 6 s (both of those: bands at 37 k-points) on 4 vCPUs (AMD EPYC), summing to 16 s.", "Together these used 2.1 vCPU-minutes."]}}